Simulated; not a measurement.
{"formula": "C24H24N10O8Zn", "space_group": "P-1", "property": "effective masses", "method": {"name": "r²SCAN+rVV10 without spin–orbit coupling or phonons, as the bare bands' conductivity masses, averaged over each edge's carriers at 300 K", "program": "The DFT code and BoltzTraP2 26.3.1"}, "notes": ["A carrier's mass is the harmonic mean over directions.", "The distance to the next band is the least at one k-point, among the states within 0.1 eV of the edge.", "A density-of-states mass gives the effective density of states at 300 K, and can lie under the conductivity mass where a band isn't parabolic.", "Coordinates of k are in the reciprocal axes of the conventional cell.", "The remaining notes are on the crystal's structure and ground state.", "In a crystal of molecules, the gap in r²SCAN+rVV10 was typically 35 to 45% narrower than by G₀W₀ in our tests."], "caution": "Some of these results are doubtful; see the notes after them.", "structure": {"cell": {"a": 7.723, "b": 8.321, "c": 11.499, "alpha": 83.25, "beta": 71.72, "gamma": 64.91}, "sites": [["Zn", "1a", 0, 0, 0], ["C", "2i", 0.0273, 0.2378, 0.5093], ["C", "2i", 0.0625, 0.427, 0.1842], ["C", "2i", 0.0463, 0.1256, 0.6087], ["C", "2i", 0.1205, 0.4517, 0.8314], ["C", "2i", 0.1265, 0.298, 0.8967], ["C", "2i", 0.171, 0.3037, 0.4573], ["C", "2i", 0.2074, 0.6245, 0.0765], ["C", "2i", 0.2285, 0.4658, 0.1369], ["C", "2i", 0.3034, 0.4783, 0.7772], ["C", "2i", 0.3305, 0.256, 0.5058], ["C", "2i", 0.3354, 0.1441, 0.6063], ["C", "2i", 0.5046, 0.6926, 0.5478], ["O", "2i", 0.1384, 0.0289, 0.1315], ["O", "2i", 0.2653, 0.8914, 0.8582], ["O", "2i", 0.3707, 0.016, 0.2044], ["O", "2i", 0.4501, 0.8568, 0.0439], ["N", "2i", 0.0328, 0.7412, 0.0606], ["N", "2i", 0.1979, 0.0798, 0.6564], ["N", "2i", 0.3156, 0.5791, 0.684], ["N", "2i", 0.3223, 0.9663, 0.1259], ["N", "2i", 0.4955, 0.5962, 0.6436], ["H", "2i", 0.0613, 0.9312, 0.348], ["H", "2i", 0.0729, 0.3037, 0.2304], ["H", "2i", 0.0971, 0.7267, 0.5276], ["H", "2i", 0.1635, 0.3904, 0.3795], ["H", "2i", 0.2401, 0.9517, 0.7804], ["H", "2i", 0.2654, 0.203, 0.9122], ["H", "2i", 0.3317, 0.6628, 0.0399], ["H", "2i", 0.3725, 0.3759, 0.1479], ["H", "2i", 0.3757, 0.9098, 0.8684], ["H", "2i", 0.3821, 0.7447, 0.5065], ["H", "2i", 0.4295, 0.408, 0.8146], ["H", "2i", 0.4565, 0.1036, 0.6475]], "relaxed_in": "r²SCAN+rVV10", "starting_structure": "a measured one from the Crystallography Open Database"}, "values": {"electron_mass_mₑ": 1.6, "electron_masses_by_direction_mₑ": {"at 17° from [10−1]": 0.69, "at 17° from the normal to the ac plane": 3.8, "at 9° from [111]": 7.5}, "electron_density_of_states_mass_mₑ": 2.5, "effective_density_of_conduction_states_at_300_K_per_cm3": 9.8e+19, "conduction_bottom_at": "zone-boundary point k = (0.5, 0, 0)", "distance_to_the_next_conduction_band_eV": 0.29, "hole_mass_mₑ": 15, "hole_masses_by_direction_mₑ": {"at 19° from a": 9.7, "at 19° from [11−1]": 15, "at 6° from [1−1−1]": 29}, "hole_density_of_states_mass_mₑ": 11, "effective_density_of_valence_states_at_300_K_per_cm3": 9.2e+20, "valence_top_at": "zone-boundary point k = (0.5, 0, 0)", "distance_to_the_next_valence_band_eV": 0.0}, "ground_state": {"method": "r²SCAN+rVV10", "program": "dft", "energy_above_hull_meV_per_atom": 366, "magnetic_order": "none"}, "notes_on_the_results": {"notes": ["HSE06 puts the valence top at zone-boundary point k = (0, 0.5, −0.5), so the holes' masses may differ from these.", "The remaining notes are on the crystal's structure and ground state.", "Its volume ends 8% smaller than in the measured structure from which it began. The calculation leaves out thermal and zero-point expansion."], "on_the_method": {"known_error": "We have no test on crystals of molecules or on bands as narrow as its holes', whose masses depend strongly on the functional, and whose real carriers often hop as small polarons."}}, "run_times": {"this_property": ["r²SCAN+rVV10 single point with band energies, 5 runs (67 atoms, 18 k-points): from 16 s (bands at 46 k-points) to 1.9 min (bands at 294 k-points) on 16 vCPUs (Intel Xeon), summing to 6.0 min.", "BoltzTraP2, band interpolation and Boltzmann transport (67 atoms, 8 bands, 576 irreducible k-points): 7 s on 4 vCPUs (AMD EPYC).", "Together these used 97 vCPU-minutes."]}}